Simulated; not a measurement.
{"formula": "Ba6Pt3Bi", "space_group": "P2_1/m", "property": "relaxed structure and formation energy", "method": {"name": "r²SCAN", "program": "dft", "known_error": "On alloys and other crystals with few anions or none in our tests, it missed measured formation enthalpies by 0.05 eV per atom and volumes by 1.5% on average. Its competing phases and elements may have used any of our builds. Put on one zero, their energies agreed within 0.13 meV per atom in nine of ten, but about one magnetic run in fifty ended in another state."}, "notes": ["A learned potential took the relaxation's first steps, and DFT finished it. No distortion of lower symmetry was looked for, except any that an order of spins or orbitals brings, so the crystal may be unstable against one.", "The values with spin–orbit coupling rest on a further run, with no atom moved. All the others leave it out. In our tests on four compounds of Pb, formation energies lay 0.12 eV per atom below measured enthalpies on average without the coupling, and 0.03 below with it.", "The hull is built from a list of measured and predicted phases of these elements, in the same method. Most of those were relaxed by a learned potential and then loosely by DFT, which in a few left the potential's cell as it was.", "In our tests the cohesive energies of 22 transition metals missed by 0.4 eV per atom on average, and a compound carries its elements' errors in proportion.", "Without spin–orbit coupling, which lowers free atoms of Tl, Pb, Bi and Po, the cohesive energy is too high.", "The states at the Fermi level are averaged over about 0.1 eV.", "A label such as Ba1 counts that element's sites, in the structure's order.", "The formation energy is relative to bcc Ba, fcc Pt and rhombohedral Bi.", "Our list of phases has no other structure of this formula, so none was compared."], "values": {"formation_energy_eV_per_atom": -0.856, "energy_above_hull_meV_per_atom": 37, "cohesive_energy_eV_per_atom": 4.01, "band_gap_eV": 0.0, "states_at_fermi_level_per_eV_per_atom": 0.49, "unenhanced_sommerfeld_coefficient_mJ_per_K2_per_mol_of_atoms": 1.16, "density_g_per_cm3": 6.89, "volume_Å3_per_atom": 39.0, "magnetic_order": "none", "formation_energy_with_spin_orbit_eV_per_atom": -0.808, "band_gap_with_spin_orbit_eV": 0.0, "states_at_fermi_level_with_spin_orbit_per_eV_per_atom": 0.51, "dimensions_of_bonding": 3, "is_polar": false, "nearest_neighbours_Å": {"Ba–Pt": 3.08, "Ba–Bi": 3.58}, "neighbours": {"Ba1": "4 Pt (2 at 3.12, 1 at 3.15 and 1 at 3.50 Å) and 3 Ba (2 at 3.97 and 1 at 4.01 Å)", "Ba2": "4 Pt (2 at 3.13, 1 at 3.18 and 1 at 3.26 Å)", "Ba3": "2 Pt at 3.30 Å, 3 Bi (2 at 3.58 and 1 at 3.63 Å) and 3 Ba (2 at 4.16 and 1 at 4.18 Å)", "Ba4": "3 Pt (1 at 3.08 and 2 at 3.26 Å), 2 Bi at 3.62 Å and 1 Ba at 4.02 Å", "Ba5": "3 Pt (2 at 3.10 and 1 at 3.32 Å), 1 Bi at 3.73 Å and 4 Ba (1 at 4.01, 2 at 4.16 and 1 at 4.19 Å)", "Ba6": "3 Pt (2 at 3.23 and 1 at 3.31 Å), 2 Bi at 3.71 Å and 4 Ba (1 at 4.02, 2 at 4.14 and 1 at 4.21 Å)", "Pt1": "6 Ba at 3.13 to 3.26 Å [octahedron, angles 81 to 103°]", "Pt2": "6 Ba at 3.08 to 3.26 Å [octahedron, angles 83 to 100°]", "Pt3": "7 Ba at 3.12 to 3.50 Å", "Bi": "8 Ba at 3.58 to 3.73 Å"}, "lowest_mixture_of_other_formulas": [{"formula": "Ba2Pt", "space_group": "R-3m", "share_of_atoms": 0.4, "formation_energy_eV_per_atom": -0.723, "structure_is_from": "Alexandria"}, {"formula": "BaPt", "space_group": "P6_3/mmc", "share_of_atoms": 0.333, "formation_energy_eV_per_atom": -0.893, "structure_is_from": "the Materials Project"}, {"formula": "Ba5Bi3", "space_group": "P6_3/mcm", "share_of_atoms": 0.267, "formation_energy_eV_per_atom": -1.145, "structure_is_from": "the Materials Project"}], "energy_above_that_mixture_meV_per_atom": 37}, "structure": {"cell": {"a": 12.916, "b": 4.762, "c": 13.345, "beta": 108.14}, "sites": [["Ba", "2e", 0.0319, 0.25, 0.3944], ["Ba", "2e", 0.1044, 0.25, 0.9424], ["Ba", "2e", 0.3691, 0.25, 0.5384], ["Ba", "2e", 0.5782, 0.25, 0.9117], ["Ba", "2e", 0.7109, 0.25, 0.241], ["Ba", "2e", 0.7822, 0.25, 0.7371], ["Pt", "2e", 0.048, 0.25, 0.164], ["Pt", "2e", 0.3407, 0.25, 0.9152], ["Pt", "2e", 0.8166, 0.25, 0.5018], ["Bi", "2e", 0.4468, 0.25, 0.2991]], "relaxed_in": "r²SCAN", "before_relaxation": {"source": "a calculated one from the Alexandria database", "space_group": "P2_1/m", "cell": {"a": 13.101, "b": 4.799, "c": 13.489, "beta": 108.5}, "sites": [["Ba", "2e", 0.0307, 0.25, 0.3925], ["Ba", "2e", 0.1051, 0.25, 0.9428], ["Ba", "2e", 0.3696, 0.25, 0.5367], ["Ba", "2e", 0.5779, 0.25, 0.9116], ["Ba", "2e", 0.7085, 0.25, 0.2419], ["Ba", "2e", 0.7811, 0.25, 0.7363], ["Pt", "2e", 0.051, 0.25, 0.1637], ["Pt", "2e", 0.3407, 0.25, 0.9161], ["Pt", "2e", 0.8156, 0.25, 0.5015], ["Bi", "2e", 0.4476, 0.25, 0.2992]]}}, "notes_on_the_results": {"notes": ["The relaxed crystal is itself among the listed phases, one from Alexandria.", "No lower state came from starting with parallel or opposed spins."]}, "run_times": {"relaxation_and_ground_state": ["The learned potential PET-MAD, first guess at the structure, which DFT may not use (20 atoms): 16 s on 4 vCPUs (AMD EPYC).", "r²SCAN single point, 13 runs (20 atoms): from 12 s to 1.8 min (both of those: 48 k-points, spin-polarised, light settings) on 16 vCPUs, summing to 10 min.", "r²SCAN relaxation, 2 runs (20 atoms): 21 s (56 k-points, 6 steps) and 43 s (120 k-points, 2 steps) on 16 vCPUs.", "r²SCAN single point with band energies (20 atoms, 60 k-points, bands at 117 k-points): 92 s on 16 vCPUs (Intel Xeon).", "r²SCAN single point with density of states (20 atoms, 30 k-points, 240-point k-mesh for the density of states): 17 s on 16 vCPUs (AMD EPYC).", "r²SCAN+SOC single point with density of states (20 atoms, 30 k-points, 240-point k-mesh for the density of states): 2.7 min on 16 vCPUs (Intel Xeon).", "Together these used 4.2 vCPU-hours."]}}